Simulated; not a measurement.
{"formula": "BaAu2GeSe2S2", "space_group": "C2", "property": "Pockels effect", "method": {"name": "r²SCAN perturbation theory for χ⁽²⁾, the Raman tensors and the Born charges, and r²SCAN+rVV10 finite displacements for the vibrations at Γ, in a clamped cell at 0 K and at low optical frequency", "program": "The DFT code, with our own scripts for combining those by Veithen, Gonze and Ghosez's formula", "known_error": "In our tests on three crystals whose gaps in r²SCAN are under 1.5 eV, CdSe's r was 0.9 times the measured one, GaAs's 1.4 times, and CuCl's had the wrong sign."}, "notes": ["r is in Voigt's notation, with x along a, y along b and z normal to both. Symmetry gives the entries that aren't listed, and all change sign in the inverted crystal.", "Each largest value is over all polarisations of the light and directions of the field. The field's sense, which isn't given, is the one that makes r positive, and its parts' signs follow that.", "A field E changes the refractive index n by −n³rE/2.", "The electrons' and the ions' parts are given for the six largest entries only.", "The values leave out spin–orbit coupling."], "caution": "The crystal's structure or ground state is in some doubt; see the notes after the results.", "structure": {"cell": {"a": 10.112, "b": 8.171, "c": 6.518, "beta": 129.05}, "sites": [["Ba", "2a", 0, 0, 0], ["Au", "2b", 0, 0.325, 0.5], ["Au", "2b", 0, 0.6818, 0.5], ["Ge", "2a", 0, 0.4899, 0], ["Se", "4c", 0.1812, 0.6623, 0.3743], ["S", "4c", 0.164, 0.3319, 0.96]], "relaxed_in": "r²SCAN+rVV10", "starting_structure": "a calculated one from the Open Quantum Materials Database"}, "values": {"largest_r_pm_per_V": 7.07, "largest_n3r_pm_per_V": 116, "largest_n3r_over_the_permittivity_along_the_field_pm_per_V": 8.64, "of_the_largest_r": {"light_polarised": "at θ = 73° from z and φ = 48° from x", "field": "at θ = 39° from z and φ = −171° from x", "electrons_part_pm_per_V": 2.22, "ions_part_pm_per_V": 4.84, "clamped_permittivity_along_the_field": 13.7, "vibrations_that_give_most": [{"frequency_cm-1": 29, "part_pm_per_V": 4.81, "kinetic_energy": "61% on Ba, 21% on Au and 11% on Se"}, {"frequency_cm-1": 35, "part_pm_per_V": 1.25, "kinetic_energy": "46% on Ba, 27% on Au and 21% on Se"}, {"frequency_cm-1": 49, "part_pm_per_V": -1.21, "kinetic_energy": "80% on Au and 15% on Ba"}]}, "of_the_largest_n3r_over_the_permittivity": {"light_polarised": "at θ = 77° from z and φ = 45° from x", "field": "at θ = 34° from z and φ = −149° from x", "refractive_index": 2.547, "r_pm_per_V": 6.79, "electrons_part_pm_per_V": 2.41, "ions_part_pm_per_V": 4.39, "clamped_permittivity_along_the_field": 13.0, "vibrations_that_give_most": [{"frequency_cm-1": 29, "part_pm_per_V": 3.91, "kinetic_energy": "61% on Ba, 21% on Au and 11% on Se"}, {"frequency_cm-1": 35, "part_pm_per_V": 1.43, "kinetic_energy": "46% on Ba, 27% on Au and 21% on Se"}]}, "r_pm_per_V": {"r61": 4.89, "r63": -4.2, "r43": -4.11, "r32": -1.83, "r22": 1.69, "r52": -1.47, "r12": 1.34, "r41": -0.23}, "electrons_parts_pm_per_V": {"r61": 1.39, "r63": -1.72, "r43": -1.73, "r32": -1.59, "r22": 1.57, "r52": -1.41}, "ions_parts_pm_per_V": {"r61": 3.5, "r63": -2.48, "r43": -2.38, "r32": -0.24, "r22": 0.12, "r52": -0.06}, "refractive_indices_for_light_polarised": {"along b": 2.466, "at θ = 40° from z and φ = 0° from x": 2.575, "at θ = 50° from z and φ = 180° from x": 2.766}}, "ground_state": {"method": "r²SCAN+rVV10", "program": "dft", "energy_above_hull_meV_per_atom": 30, "magnetic_order": "none"}, "notes_on_the_results": {"notes": ["The electrons' response keeps r²SCAN's own gap, which is about 1.0 eV on its k-mesh, though a mesh can miss the band edges. The cell is clamped, as above its acoustic resonances, so the part that a piezoelectric strain adds is left out.", "An assumed error of 0.06 eV/Å² in the force constants could change the largest r by about 1.03 pm/V.", "The product n³r is largest for about the same light and field as r.", "An assumed error of 0.06 eV/Å² in the force constants could change the r in the largest n³r over the permittivity by about 0.89 pm/V.", "The remaining notes are on the crystal's structure and ground state.", "At its size, the gap in r²SCAN+rVV10 is typically 20 to 40% too narrow, by our tests, and can be under half the real one."]}, "run_times": {"this_property": ["r²SCAN DFPT Raman tensors and χ⁽²⁾ with their ground state (8 atoms, 4×4×4 k-mesh, 7×7×7 k-mesh for the density and further k-points of its own for the field's response): 9.8 min on 16 vCPUs (Intel Xeon).", "r²SCAN+rVV10 finite-difference Γ-point phonons with their ground state, 2 runs (8 atoms): 4.0 min (108 k-points) and 11 min (448 k-points) on 16 vCPUs (Intel Xeon).", "r²SCAN DFPT permittivity and Born charges with their ground state (8 atoms, 108 k-points, further k-points of its own for the field's response): 73 s on 16 vCPUs (Intel Xeon).", "Together these used 6.8 vCPU-hours."]}}